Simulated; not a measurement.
{"material": "amorphous SiO₂/largely crystalline HfO₂ with an oxide layer of 50% Li and 50% Ti", "family": "dipole layers between amorphous silica and largely crystalline hafnia", "design": {"dopant": "Li", "codopant": "Ti", "share": 50}, "added_cations_1e14_per_cm2": {"Li": 3.63, "Ti": 3.63}, "method": "Learned potentials made this structure. NEP89 quenched the two films, and PET-MAD relaxed them, and then, with every mass set to 25 u, melted the middle of the stack at 5000 K, held it at 3200 K for 4.5 ps, cooled it to 1400 K in 9 ps and then to 100 K, and relaxed it. r²SCAN at 500 eV (PAW, Γ point, dipole correction) then relaxed it for up to 12 steps, towards 0.12 eV/Å. Atoms tagged 0 stayed where the potentials put them, and those tagged 2 moved as one body. The undoped stacks' and crystalline oxides' values were calculated beforehand in the DFT code, with the same PAW files. A threshold shift is the vacuum step of a blank, which is the same stack with a layer of HfO₂, less this stack's.", "check_against_measurements": "This method missed its check: for six elements, differences between mean shifts were 0.32 V off, where 0.25 was allowed and predicting no change gives 0.44. That supports a large change's direction, and not its size. The other quantities are unchecked. No measured shift was compared for Li. Measured with Ti alone, in other stacks: about +0.25 V for 1 nm of its oxide (Maeng et al., Applied Physics Letters 96, 082905, 2010).", "limits": "There is no silicon channel, gate metal or fixed charge, and the layer was put at the interface by hand. The potentials have no explicit long-range electrostatics. PET-MAD's energies favour large dipoles more than r²SCAN's do, so it probably exaggerates differences between layers. The slab's free faces can set its gap. The melt's height is fixed by an assumed volume for each oxide, which the added thickness mostly repeats.", "note": "This is one small glass. Its step scatters from glass to glass by 0.6 to 1.2 V, depending on the layer, so only the mean of many is a prediction. A state's shares are as the DFT code divides it among the atoms, and another division would give other shares.", "zero_of_the_shifts": "The blank only adds HfO₂ to HfO₂, which should shift nothing, yet its vacuum step lies 0.26 ± 0.05 V from that of the stack with no layer, for an unknown cause. So the zero of these shifts is unsure by about that much, and those from the blank were mostly more negative than the measured ones.", "threshold_shift_of_all_cells_V": {"mean": -0.652, "standard_error": 0.075, "cells": 128, "mean_from_the_stack_with_no_layer": -0.387}, "r2SCAN": {"vacuum_step_hafnia_less_silica_eV": -0.139, "slab_gap_eV": 2.461, "highest_filled_state_shares": {"O": 0.95, "Si": 0.0, "Hf": 0.05, "Ti": 0.0, "Li": 0.0}, "lowest_empty_state_shares": {"O": 0.19, "Si": 0.02, "Hf": 0.0, "Ti": 0.79, "Li": 0.0}, "threshold_shift_V": -1.722, "largest_force_left_eV_per_angstrom": 0.117, "dopants": {"Li": {"effective_coordination_number": 2.99, "oxygen_bond_angstrom": 1.992, "share_of_its_oxygens_on_Si": 0.75, "share_of_its_oxygens_on_Hf": 0.25}, "Ti": {"effective_coordination_number": 4.34, "oxygen_bond_angstrom": 1.862, "share_of_its_oxygens_on_Si": 0.44, "share_of_its_oxygens_on_Hf": 0.56}}, "Si_O_Si_bridges": 43, "oxygens_on_one_Si": 10, "O_O_bonds": 0}, "structure_from_the_learned_potentials": {"cell_angstrom": [10.5, 10.5, 28.0], "elements": "O O O O Si O Si O O O O O Si O O Si Si Si O Si Si O O O Si O Si O O Si O O O Si O O O O O Si Si O O Si O O O O O Si Si O O O O O O Si Si O Si O O O Si Si O O Si O O Si O Hf Hf O O O O O O O O O O O O Hf O O Hf Hf O O O Hf Hf O O Hf O Hf Hf O Hf Hf Hf Hf O O Hf O Hf O O O O O O O O O O Hf O O O O Hf Hf Hf Hf O O O O Hf O Hf O O Hf O O O Ti O O Ti Li Ti O O Li Ti O O Li O Li O O", "tags": "010011110010000101000110111100010010000011101100100010111111000110101101212112222211122112221222111211121121112222121111211121222112122222212111111111111111111111", "positions_angstrom": [[7.958, 3.794, 7.589], [6.128, 8.416, 9.961], [5.118, 6.359, 5.289], [9.864, 5.05, 6.038], [2.911, 9.669, 9.495], [0.869, 3.227, 9.868], [4.366, 4.136, 13.07], [5.96, 10.131, 11.907], [9.252, 0.925, 7.74], [0.346, 1.408, 5.607], [5.567, 4.527, 11.986], [6.62, 9.999, 7.603], [1.799, 3.466, 8.551], [5.679, 4.941, 7.378], [5.818, 0.955, 5.43], [0.503, 8.263, 12.088], [1.825, 1.175, 6.285], [5.985, 8.511, 11.597], [1.164, 7.209, 6.496], [4.845, 2.131, 5.981], [5.746, 4.946, 5.745], [6.221, 3.864, 9.637], [6.358, 2.076, 11.583], [1.703, 10.051, 6.29], [0.904, 0.596, 11.121], [3.946, 5.445, 13.89], [9.126, 5.334, 11.507], [8.235, 3.923, 11.352], [5.318, 7.782, 7.618], [0.31, 5.913, 7.07], [3.46, 8.271, 5.944], [3.05, 3.542, 12.282], [8.858, 8.914, 8.769], [5.643, 9.071, 8.552], [3.053, 8.616, 10.66], [2.117, 8.838, 8.369], [7.311, 4.863, 5.28], [4.976, 3.59, 5.229], [1.847, 2.175, 7.573], [2.095, 8.552, 6.771], [9.46, 7.483, 9.415], [9.789, 8.143, 13.176], [7.631, 0.464, 9.952], [9.296, 1.217, 6.111], [8.617, 5.858, 12.956], [3.112, 3.899, 9.383], [4.357, 10.012, 8.87], [9.771, 6.56, 8.095], [8.627, 6.383, 10.332], [6.4, 3.652, 8.062], [5.002, 7.804, 6.018], [8.697, 2.614, 5.535], [0.104, 7.908, 10.527], [8.28, 0.032, 5.561], [10.165, 0.462, 10.096], [8.454, 0.757, 12.511], [0.219, 5.039, 11.554], [8.962, 0.048, 9.092], [7.215, 0.668, 11.537], [1.849, 7.47, 12.56], [6.719, 10.214, 5.966], [3.318, 1.574, 5.707], [5.481, 2.404, 7.491], [0.848, 9.835, 12.145], [8.325, 7.388, 13.43], [8.514, 4.124, 6.092], [2.229, 0.483, 10.157], [6.064, 8.851, 5.341], [6.627, 3.608, 11.188], [7.322, 7.998, 12.299], [1.253, 4.799, 7.802], [3.181, 7.342, 11.617], [6.305, 2.435, 20.948], [9.019, 9.516, 18.571], [7.769, 2.432, 22.34], [4.972, 9.248, 17.033], [10.295, 0.657, 18.986], [1.052, 5.935, 20.951], [1.052, 9.439, 20.947], [1.054, 2.438, 20.957], [9.027, 9.448, 20.75], [3.816, 7.689, 22.706], [7.815, 3.914, 18.566], [7.786, 1.107, 18.696], [4.961, 6.257, 16.806], [6.622, 4.18, 22.77], [3.779, 9.449, 20.751], [1.01, 0.674, 17.207], [4.705, 2.339, 17.053], [3.814, 4.187, 22.717], [5.192, 7.683, 21.241], [7.774, 5.932, 22.339], [7.099, 2.418, 16.362], [1.377, 7.688, 22.759], [9.03, 2.436, 20.758], [5.186, 0.685, 21.24], [6.372, 2.478, 18.322], [10.306, 2.531, 17.005], [4.862, 7.659, 19.177], [10.436, 0.688, 21.242], [2.577, 9.903, 16.807], [6.534, 7.816, 16.517], [3.746, 9.449, 18.603], [6.627, 7.683, 22.766], [3.839, 5.906, 18.509], [3.892, 9.631, 15.309], [7.774, 9.437, 22.336], [3.384, 2.364, 18.664], [7.635, 9.241, 17.307], [2.444, 7.906, 15.295], [2.524, 5.935, 22.336], [6.301, 9.434, 20.951], [2.523, 2.436, 22.345], [9.062, 4.187, 22.714], [1.494, 3.441, 14.841], [1.37, 0.685, 22.769], [2.526, 5.758, 16.562], [10.484, 5.897, 17.039], [4.973, 7.94, 14.875], [5.019, 4.041, 19.09], [9.061, 0.684, 22.715], [10.325, 4.21, 19.156], [2.495, 4.238, 18.534], [9.038, 5.815, 18.58], [6.619, 0.685, 22.765], [2.468, 7.66, 18.415], [3.812, 0.688, 22.713], [1.373, 4.189, 22.771], [10.439, 7.688, 21.238], [9.268, 2.515, 18.667], [1.187, 7.585, 16.926], [10.438, 4.184, 21.246], [7.508, 6.57, 17.706], [9.029, 5.938, 20.754], [9.066, 7.689, 22.707], [3.781, 5.933, 20.754], [2.523, 9.44, 22.335], [3.779, 2.44, 20.759], [5.186, 4.181, 21.245], [9.885, 7.673, 19.081], [6.303, 5.931, 20.954], [1.263, 4.044, 16.791], [2.248, 2.253, 16.967], [4.992, 0.883, 19.122], [2.389, 0.607, 18.91], [5.621, 2.049, 15.502], [0.821, 1.814, 12.207], [5.501, 0.373, 14.878], [3.799, 6.546, 15.332], [9.625, 10.46, 13.815], [1.926, 4.302, 11.017], [4.992, 2.983, 14.001], [0.004, 9.282, 17.115], [4.731, 1.061, 13.11], [1.586, 1.786, 14.058], [7.784, 7.562, 14.902], [4.712, 7.645, 12.134], [9.444, 2.337, 12.02], [0.52, 0.776, 15.053], [4.412, 5.145, 9.653], [3.048, 5.913, 10.884], [3.056, 0.673, 14.067]]}, "structure_after_r2SCAN": {"cell_angstrom": [10.5, 10.5, 28.0], "elements": "O O O O Si O Si O O O O O Si O O Si Si Si O Si Si O O O Si O Si O O Si O O O Si O O O O O Si Si O O Si O O O O O Si Si O O O O O O Si Si O Si O O O Si Si O O Si O O Si O Hf Hf O O O O O O O O O O O O Hf O O Hf Hf O O O Hf Hf O O Hf O Hf Hf O Hf Hf Hf Hf O O Hf O Hf O O O O O O O O O O Hf O O O O Hf Hf Hf Hf O O O O Hf O Hf O O Hf O O O Ti O O Ti Li Ti O O Li Ti O O Li O Li O O", "tags": "010011110010000101000110111100010010000011101100100010111111000110101101212112222211122112221222111211121121112222121111211121222112122222212111111111111111111111", "positions_angstrom": [[7.958, 3.794, 7.589], [6.17, 8.415, 9.93], [5.118, 6.359, 5.289], [9.864, 5.05, 6.038], [2.915, 9.671, 9.494], [0.867, 3.225, 9.851], [4.382, 4.2, 12.989], [5.987, 10.129, 11.861], [9.252, 0.925, 7.74], [0.346, 1.408, 5.607], [5.585, 4.574, 11.902], [6.62, 9.999, 7.603], [1.799, 3.466, 8.551], [5.679, 4.941, 7.378], [5.818, 0.955, 5.43], [0.544, 8.273, 12.045], [1.825, 1.175, 6.285], [6.02, 8.512, 11.56], [1.164, 7.209, 6.496], [4.845, 2.131, 5.981], [5.746, 4.946, 5.745], [6.242, 3.829, 9.629], [6.387, 2.08, 11.602], [1.703, 10.051, 6.29], [0.924, 0.609, 11.09], [3.909, 5.541, 13.713], [9.141, 5.336, 11.485], [8.259, 3.92, 11.338], [5.318, 7.782, 7.618], [0.31, 5.913, 7.07], [3.46, 8.271, 5.944], [3.092, 3.536, 12.203], [8.858, 8.914, 8.769], [5.643, 9.071, 8.552], [3.057, 8.608, 10.644], [2.117, 8.838, 8.369], [7.311, 4.863, 5.28], [4.976, 3.59, 5.229], [1.847, 2.175, 7.573], [2.095, 8.552, 6.771], [9.467, 7.488, 9.41], [9.823, 8.148, 13.114], [7.653, 0.489, 9.942], [9.296, 1.217, 6.111], [8.639, 5.862, 12.929], [3.119, 3.9, 9.36], [4.357, 10.012, 8.87], [9.771, 6.56, 8.095], [8.64, 6.379, 10.315], [6.4, 3.652, 8.062], [5.002, 7.804, 6.018], [8.697, 2.614, 5.535], [0.132, 7.91, 10.491], [8.28, 0.032, 5.561], [10.202, 0.434, 10.056], [8.494, 0.748, 12.49], [0.232, 5.047, 11.524], [8.974, 0.044, 9.09], [7.245, 0.669, 11.53], [1.873, 7.461, 12.525], [6.719, 10.214, 5.966], [3.318, 1.574, 5.707], [5.481, 2.404, 7.491], [0.886, 9.844, 12.107], [8.365, 7.403, 13.369], [8.514, 4.124, 6.092], [2.251, 0.498, 10.132], [6.064, 8.851, 5.341], [6.655, 3.606, 11.179], [7.371, 7.999, 12.228], [1.253, 4.799, 7.802], [3.207, 7.328, 11.589], [6.443, 2.489, 20.747], [9.143, 9.58, 18.385], [7.908, 2.486, 22.14], [5.08, 9.324, 16.849], [10.43, 0.724, 18.807], [1.19, 5.989, 20.751], [1.19, 9.494, 20.747], [1.193, 2.492, 20.757], [9.166, 9.502, 20.55], [3.954, 7.743, 22.506], [7.94, 3.951, 18.377], [7.924, 1.139, 18.519], [5.015, 6.305, 16.625], [6.76, 4.235, 22.569], [3.917, 9.503, 20.551], [1.14, 0.747, 17.048], [4.848, 2.349, 16.862], [3.952, 4.241, 22.517], [5.33, 7.737, 21.041], [7.913, 5.986, 22.139], [7.267, 2.437, 16.193], [1.515, 7.742, 22.559], [9.168, 2.49, 20.558], [5.324, 0.739, 21.039], [6.506, 2.503, 18.141], [10.424, 2.576, 16.815], [5.009, 7.72, 18.958], [10.574, 0.742, 21.042], [2.724, 10.034, 16.643], [6.586, 7.855, 16.422], [3.862, 9.532, 18.42], [6.766, 7.737, 22.565], [3.929, 5.975, 18.341], [3.99, 9.708, 15.142], [7.913, 9.491, 22.136], [3.511, 2.437, 18.481], [7.733, 9.259, 17.173], [2.507, 8.007, 15.204], [2.662, 5.989, 22.136], [6.44, 9.488, 20.751], [2.661, 2.49, 22.145], [9.2, 4.241, 22.513], [1.551, 3.544, 14.691], [1.509, 0.739, 22.568], [2.582, 5.846, 16.437], [10.547, 5.935, 16.848], [5.035, 7.998, 14.71], [5.143, 4.081, 18.885], [9.2, 0.739, 22.514], [10.465, 4.258, 18.938], [2.615, 4.301, 18.374], [9.128, 5.852, 18.392], [6.757, 0.739, 22.565], [2.576, 7.749, 18.265], [3.951, 0.742, 22.513], [1.512, 4.243, 22.571], [10.578, 7.742, 21.038], [9.398, 2.563, 18.482], [1.239, 7.625, 16.829], [10.576, 4.239, 21.045], [7.573, 6.578, 17.558], [9.167, 5.992, 20.554], [9.205, 7.743, 22.507], [3.92, 5.987, 20.553], [2.662, 9.494, 22.135], [3.918, 2.494, 20.559], [5.325, 4.236, 21.044], [10.042, 7.717, 18.852], [6.441, 5.985, 20.754], [1.343, 4.116, 16.66], [2.378, 2.341, 16.783], [5.123, 0.932, 18.927], [2.511, 0.694, 18.754], [5.778, 2.088, 15.338], [0.844, 1.85, 12.138], [5.61, 0.433, 14.677], [3.834, 6.638, 15.19], [9.708, 10.464, 13.797], [1.93, 4.312, 10.998], [5.038, 3.08, 13.918], [0.123, 9.372, 16.925], [4.782, 1.164, 12.996], [1.678, 1.87, 13.956], [7.832, 7.604, 14.829], [4.75, 7.63, 12.058], [9.467, 2.36, 12.112], [0.606, 0.842, 14.909], [4.445, 5.105, 9.718], [3.051, 5.913, 10.834], [3.134, 0.731, 13.901]]}, "run_times": ["melt and quench of 2 cells with the learned potential PET-MAD, 64 runs (162 atoms): 2,114 to 5,623 s each on 4 vCPUs (AMD EPYC, Intel Xeon).", "r²SCAN relaxation, 128 runs (162 atoms): 72 to 1,006 s each on 16 vCPUs (AMD EPYC, Intel Xeon).", "HSE06 single point, 4 runs (162 atoms): 407 to 1,090 s each on 16 vCPUs (AMD EPYC, Intel Xeon)."]}